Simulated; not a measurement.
{"title": "A matched pair for the selective deposition of Mo: Mo(C₆H₆)₂, with no inhibitor, on Co(0001) and on SiO₂", "precursor": "Mo(C₆H₆)₂ [bis(benzene)molybdenum]", "co-reactant": "H₂ [hydrogen]", "series": ["Selective deposition: Mo(C₆H₆)₂ [bis(benzene)molybdenum], with no inhibitor, on two surfaces. The first is each member in turn, and the second is amorphous SiO₂ with 4.1 OH per nm²", "Selective deposition: each precursor, with no inhibitor, on two surfaces. The first is bare Co(0001), and the second is amorphous SiO₂ with 4.1 OH per nm²"], "method": "Plane-wave PAW DFT, on periodic slabs. Learned potentials quenched any glass and proposed the poses and paths, and r²SCAN+rVV10 refined the lowest, so it gives the structures, bond lengths and charges. The other functionals' energies are single points on those structures, with hybrids only where the slab has a gap. A lower pose or path may exist, and only a few sorts of first reaction were searched.", "known_errors": "Such calculations failed our test of whether they predict a measured selectivity. A kinetic rule, which we fixed beforehand, turned their energies into a call of growth on one surface, on the other, or with no selectivity. It was right for 22 of 50 published cases (44%), where always saying “no selectivity” is right for 25. Of the 25 selective cases it got 6 and had 3 backwards, and it called 9 of the other 25 selective. Where all the functionals agreed it was right for 19 of 38. On 24 further cases it got 11, as does that same guess. This tests the slabs, the energies and that rule together, and says nothing of any one energy's accuracy. The simpler comparisons of rates that are given here weren't tested themselves, and neither they nor the methods' agreement should be read as a forecast of whether or where a film grows. Each surface is one small, ideal patch, which is taken to stay as it is. A rate is that of the most reactive site that was found, however scarce, so a face with few such sites can seem as reactive as one with many. Steps, grain boundaries, dirt, later reactions, the precursor's decomposition in the gas and the growth of nuclei are left out, so a ratio of first steps' rates isn't a film's selectivity. This method's transition states missed our check against measurements: r²SCAN+rVV10 put 18 of 19, mostly of small molecules on silicon and metals, lower against the gas than experiments do, and was off by 0.38 eV on average (76% of their mean size, or 3.7 decades in a rate at 250 °C), and rev-vdW-DF2 by 0.30 eV (59%). A second check judged r²SCAN+rVV10's mean errors by pass marks that we fixed beforehand. Its measurements are mostly of small molecules, and its desorptions mostly of weakly bound ones, near 200 K. The 55 free-energy barriers to desorption from metals were 22% off, mostly too high, which passes, but is no better than guessing one value for all (rev-vdW-DF2 was 30% off, mostly too low, and misses). Without Au and Ag r²SCAN+rVV10's error is 32%, which would miss. The 31 on bare oxides and graphite were 18% off, which passes (rev-vdW-DF2 was 29% off, and misses). The 20 prefactors of desorption were 1.5 decades off, mostly too high, which only just passes, but is no better than guessing one value for all. The 16 free-energy barriers to a first reaction on metals were 26% off, mostly too low, which misses (rev-vdW-DF2 was 26% off, mostly too low, and misses). The 14 free-energy barriers to a layer's decomposition on metals were 51% off, mostly too high, which misses, and is no better than guessing one value for all (rev-vdW-DF2 was 50% off, and misses). The worst was four times too high, in a perfect layer that left its fragments no free site, and 3 more layers gave no value. The 10 chances that a precursor reacts at a collision were 4.2 decades off, too high in 8, which misses, and is no better than guessing one value for all (rev-vdW-DF2 was 4.0 decades off, too high in 8, and misses). About half of those references are our estimates from the dose that saturates a face, whereas the calculation is for its best site. The 12 chances that H₂ or CH₄ reacts at a collision with a metal were 1.6 decades off, too high in 12, which passes (rev-vdW-DF2 was 1.0 decades off, too high in 10, and passes). The 43 full layers' densities were 27% off, which misses. On metals the outcome was right for 42 of 43 molecules that react on heating, and 18 of 27 that leave whole, which misses. Another 5 of its slowest cases hadn't ended. No rate was checked for a precursor of Mo, Ru or Hf, on a native oxide, or for any precursor on a layer. The SiO₂ slab isn't in its lowest form. The values here count from the slab as it was prepared, unless they say otherwise.", "definitions": "Energies are electronic ones, in eV, with no zero-point term. A binding energy, a top and a reaction energy count from the surface and the molecule apart, and are negative where they lie lower. A reaction's top is its highest saddle, or what stands in for one, and its products may lie higher still. Its barrier is that top above the whole molecule's bound state, as it's given. No barrier was searched between that state and the gas or a path's start, so the desorption barrier is taken as the binding's size. A reaction's values are those of the site where its path was followed, and its product may lie lower at another. A table of the fastest reaction's rates takes each method's own fastest at each temperature. A star marks what is bound to the surface, and ·H a molecule or ligand that has taken up a hydrogen.", "rates": {"about": "Rates are by transition-state theory, from each named method's energies on r²SCAN+rVV10's structures, with a value for each temperature. The spread is the range of the methods' logarithms. rev-vdW-DF2 and optB88-vdW are close kin, so their agreement shows little. Gases are ideal, with their translation, rigid rotation, symmetry number and spin. Calculated vibrations are r²SCAN+rVV10's harmonic ones, of the whole molecule and of the surface's light atoms that it engages. A small imaginary one counts as real, and any under 50 cm⁻¹ is raised to that. Estimated vibrations come from a rule of ours, which turns a gas's rigid motions into soft vibrations and is fitted to calculated ones, so their prefactors are only typical ones. On 919 calculated states, most of them outside that fit, it misses the free energy's thermal part by 12% on average (about 13-fold in a rate at 280 °C), and by far more with bulky ligands, so it's shifted to match a like calculated state where there is one. Where H₂ meets a precursor's fragment, the estimate for a top or an added product is instead the median of the like calculated ones, which misses those by 7% on average. Every site is taken to cover 0.2 nm², to match the calculated one, to ignore its neighbours and to trap each molecule that strikes it while it's empty. Desorption follows from that by detailed balance. “At once” marks a constant over kT/h, about 10¹³ s⁻¹, where this theory fails and no spread is given. A reaction's rate is how fast an unreacted site is converted for good, if that were its only reaction. A product can fall back until its by-product leaves, or until a further step uses it up, which is assumed to take a second. Only the time that a site spends unreacted is counted, so a rate can exceed that step's. An H atom that splits off an arriving molecule on a metal is assumed not to return. The rate includes the wait for a molecule, so it can't exceed the collisions, and methods that all reach that limit may still differ on the barrier. Tunnelling, other conformers and a weakly bound molecule's free gliding are left out, so the spread isn't the whole error. These are single steps on an ideal face, and not rates of growth.", "celsius": [150, 250, 350], "pressures_Pa": {"precursor": 10, "co-reactant": 100}}, "surfaces": {"Co(0001)": {"is": "bare Co(0001)", "work_function_eV": {"r²SCAN+rVV10": 5.11}}, "SiO₂": {"is": "amorphous SiO₂ with 4.1 OH per nm²", "note": "This is one patch of 1.5 nm² of one glass, whose sites differ from each other and from other patches'. It has strained small rings, and hollows about 5 Å deep.", "slab's_band_edges_from_the_vacuum_eV": {"r²SCAN+rVV10": {"highest_filled": -8.15, "lowest_empty": -1.93}, "HSE06-D3(BJ)": {"highest_filled": -9.09, "lowest_empty": -1.75}}}}, "precursor_on_the_clean_surfaces": {"Co(0001)": {"cell": "0.84 nm², 64 atoms before the gas, 3×3 k-points and 510 eV", "doubts": ["Some of these results are doubtful; see the notes after them."], "whole_molecule": {"held_by": "3 bonds between its Mo and the face's Co and 6 bonds between its C and the face's Co", "shortest_distances_Å": {"its Mo to the face's Co": 2.51, "its C to the face's Co": 2.03}, "its_most_stretched_bond": "Mo–C, by 135%", "bader_charge_of_the_bound_molecule_e": -0.4, "binding_energy_eV": {"r²SCAN+rVV10": -2.1, "rev-vdW-DF2": -2.17, "optB88-vdW": -2.08, "spread": "0.09 eV (4%)"}, "vibrations": "calculated", "desorption": {"log10_prefactor_per_second_at_250_C": 16.9, "log10_rate_constant_per_second": {"r²SCAN+rVV10": [-8.2, -3.4, -0.1], "rev-vdW-DF2": [-9.0, -4.0, -0.7], "optB88-vdW": [-7.9, -3.2, 0.0], "spread": [1.1, 0.8, 0.7]}}}, "fastest_reaction_by_r²SCAN+rVV10_at_250_C": {"equation": "Mo(C₆H₆)₂ → C₁₂H₁₁Mo* + H*, by C–H scission", "doubts": ["Some of these results are doubtful; see the notes after them."], "sort": "scission of one of its C–H bonds", "lengths_at_its_top_Å": {"C–H, parting": 1.56}, "bader_charge_of_the_gas's_atoms_at_its_end_e": -1.16, "reaction_energy_eV": {"r²SCAN+rVV10": -2.02, "rev-vdW-DF2": -1.76, "optB88-vdW": -1.62, "spread": "0.40 eV (20%)"}, "vibrations": "calculated", "log10_prefactor_per_second_at_250_C": 12.4, "notes_on_the_results": {"doubts": ["By r²SCAN+rVV10 at 250 °C its H could return within a second, so its rate holds only if that H is carried off.", "On its path the molecule comes near its periodic image, so the values include that contact.", "Its reaction energy is that of a lower form of the product, to which no way was calculated."]}}, "other_reactions": [{"equation": "Mo(C₆H₆)₂ → Mo(C₆H₆)* + C₆H₆*", "no_result": "DFT followed it, but its top, its product or its rate was unsound, so its values are left out. As calculated it wasn't clearly faster than those that are given, though it might be."}], "notes_on_the_results": {"doubts": ["The bound molecule comes within 1.8 Å of its periodic image, so its energy includes that contact.", "The bound molecule has a bond far longer than in the gas (Mo–C, by 135%), so it's only loosely called whole. Its binding, and the barriers that count from it, are those of a molecule that has already opened or partly come apart."]}}, "SiO₂": {"cell": "1.45 nm², 101 atoms before the gas, 1×1 k-points and 540 eV", "whole_molecule": {"held_by": "no bond or hydrogen bond, going by distances", "shortest_distances_Å": {"its Mo to the face's H": 2.81}, "bader_charge_of_the_bound_molecule_e": 0.11, "binding_energy_eV": {"r²SCAN+rVV10": -1.07, "rev-vdW-DF2": -0.94, "optB88-vdW": -1.21, "HSE06-D3(BJ)": -1.13, "ωB97M-V": -1.14, "spread": "0.27 eV (25%)"}, "vibrations": "calculated", "desorption": {"log10_prefactor_per_second_at_250_C": 16.7, "log10_rate_constant_per_second": {"r²SCAN+rVV10": [5.6, 7.7, 9.2], "rev-vdW-DF2": [7.2, 9.0, 10.2], "optB88-vdW": [4.0, 6.5, 8.1], "HSE06-D3(BJ)": [4.9, 7.2, 8.7], "ωB97M-V": [4.8, 7.1, 8.6], "spread": [3.2, 2.5, 2.1]}}}, "fastest_reaction_by_r²SCAN+rVV10_at_250_C": {"equation": "O–H* + Mo(C₆H₆)₂ → O–Mo(C₆H₆)(C₆H₆·H)*", "doubts": ["Some of these results are doubtful; see the notes after them."], "sort": "addition of the face's O–H to its C₆H₆ ligand and its Mo", "lengths_at_its_top_Å": {"O–H, parting": 3.29, "H–C, forming": 2.34, "Mo–O, forming": 2.79}, "bader_charge_of_the_gas's_atoms_at_its_end_e": 0.84, "reaction_energy_eV": {"r²SCAN+rVV10": -1.01, "rev-vdW-DF2": -0.96, "optB88-vdW": -1.34, "HSE06-D3(BJ)": -0.91, "ωB97M-V": -0.94, "spread": "0.43 eV (43%)"}, "vibrations": "calculated", "log10_prefactor_per_second_at_250_C": 12.3, "notes_on_the_results": {"doubts": ["By r²SCAN+rVV10 at 250 °C its product mostly falls back, so its rate rests on the assumed further step, and would be higher if that is quicker.", "Another proposed path, which might be lower, came to nothing in DFT.", "Its reaction energy is that of a lower form of the product, to which no way was calculated."]}}, "other_reactions": [{"equation": "Mo(C₆H₆)₂ → Mo(C₆H₆)* + C₆H₆", "no_result": "DFT followed it, but its top, its product or its rate was unsound, so its values are left out. As calculated it wasn't clearly faster than those that are given, though it might be."}]}}, "co_reactant_on_the_clean_surface": {"Co(0001)": {"cell": "0.84 nm², 64 atoms before the gas, 3×3 k-points and 510 eV", "whole_molecule": {"held_by": "2 bonds between its H and the face's Co", "shortest_distances_Å": {"its H to the face's Co": 1.62}, "its_most_stretched_bond": "H–H, by 18%", "bader_charge_of_the_bound_molecule_e": -0.08, "binding_energy_eV": {"r²SCAN+rVV10": -0.34, "rev-vdW-DF2": -0.27, "optB88-vdW": -0.21, "spread": "0.13 eV (38%)"}, "vibrations": "calculated", "desorption": {"log10_prefactor_per_second_at_250_C": 14.1, "log10_rate_constant_per_second": {"r²SCAN+rVV10": [10.8, 11.4, 11.9], "rev-vdW-DF2": [11.6, 12.1, 12.4], "optB88-vdW": [12.4, 12.7, 12.9], "spread": [1.6, 1.3, 1.0]}}}, "fastest_reaction_by_r²SCAN+rVV10_at_250_C": {"equation": "H₂ → H* + H*", "doubts": ["Some of these results are doubtful; see the notes after them."], "sort": "scission of its H–H bond", "lengths_at_its_top_Å": {"H–H, parting": 1.14}, "bader_charge_of_the_gas's_atoms_at_its_end_e": -0.71, "barrier_eV": {"r²SCAN+rVV10": 0.06, "rev-vdW-DF2": 0.06, "optB88-vdW": 0.09, "spread": "0.03 eV"}, "top_eV": {"r²SCAN+rVV10": -0.27, "rev-vdW-DF2": -0.21, "optB88-vdW": -0.11, "spread": "0.16 eV (59%)"}, "reaction_energy_eV": {"r²SCAN+rVV10": -1.28, "rev-vdW-DF2": -0.98, "optB88-vdW": -0.89, "spread": "0.39 eV (30%)"}, "vibrations": "calculated", "notes_on_the_results": {"doubts": ["By r²SCAN+rVV10 at 250 °C its H could return within a second, so its rate holds only if that H is carried off."]}}, "log10_rate_of_the_fastest_reaction_per_site_per_second": {"r²SCAN+rVV10": [6.3, 6.2, 6.2], "rev-vdW-DF2": [6.2, 6.2, 6.1], "optB88-vdW": [6.1, 6.0, 5.9], "spread": [0.2, 0.2, 0.3]}}}, "co_reactant_on_what_the_precursor_leaves_at_250_C": {"SiO₂": {"the_fragment": "It's the product of O–H* + Mo(C₆H₆)₂ → O–Mo(C₆H₆)(C₆H₆·H)*. The fragment is taken as given. By r²SCAN+rVV10 at 250 °C and 10 Pa it forms at 10^-0.2 s⁻¹ for each site, and falls back at 10^5.0 s⁻¹. That first reaction has doubts of its own. ·H₂ marks a ligand that has taken up two hydrogens. An atom that is called the face's may be the fragment's.", "cell": "1.45 nm², 126 atoms before the gas, 1×1 k-points and 540 eV", "whole_molecule": {"held_by": "no bond or hydrogen bond, going by distances", "shortest_distances_Å": {"its H to the face's H": 2.26}, "bader_charge_of_the_bound_molecule_e": 0.0, "binding_energy_eV": {"r²SCAN+rVV10": -0.09, "rev-vdW-DF2": -0.09, "optB88-vdW": -0.11, "HSE06-D3(BJ)": -0.11, "ωB97M-V": -0.11, "spread": "0.02 eV"}, "vibrations": "calculated", "desorption": {"log10_rate_constant_per_second": {"r²SCAN+rVV10": ["at once", "at once", "at once"], "rev-vdW-DF2": ["at once", "at once", "at once"], "optB88-vdW": ["at once", "at once", 13.1], "HSE06-D3(BJ)": ["at once", "at once", 13.1], "ωB97M-V": ["at once", "at once", 13.1]}}}, "fastest_reaction_by_r²SCAN+rVV10_at_250_C": {"equation": "Mo(C₆H₆)(C₆H₆·H)* + H₂ → MoH(C₆H₆)(C₆H₆·H)* + H*, with that H on an atom that held the fragment, and then MoC₁₂H₁₄ leaves to the gas", "doubts": ["Some of these results are doubtful; see the notes after them."], "sort": "scission of its H–H bond across the fragment's bond to the face", "lengths_at_its_top_Å": {"H–H, parting": 0.75, "H–O, forming": 2.28, "Mo–H, forming": 2.45}, "barrier_eV": {"r²SCAN+rVV10": 0.69, "HSE06-D3(BJ)": 0.66}, "top_eV": {"r²SCAN+rVV10": 0.59, "rev-vdW-DF2": 0.6, "optB88-vdW": 0.57, "HSE06-D3(BJ)": 0.55, "ωB97M-V": 0.57, "spread": "0.05 eV (8%)"}, "reaction_energy_with_the_by_product_in_the_gas_eV": {"r²SCAN+rVV10": 1.17, "rev-vdW-DF2": 1.15, "optB88-vdW": 1.54, "HSE06-D3(BJ)": 1.14, "ωB97M-V": 1.25, "spread": "0.40 eV (34%)"}, "desorption_barrier_of_the_by_product_eV": {"r²SCAN+rVV10": 1.28, "rev-vdW-DF2": 1.19, "optB88-vdW": 1.52, "ωB97M-V": 1.37}, "vibrations": "calculated and estimated", "log10_prefactor_per_second_at_250_C": 11.7, "notes_on_the_results": {"doubts": ["Its by-product was taken away and the rest relaxed. A short scan of any bond that held it met nothing harder than the reaction itself, but no saddle was searched for, so the rate is an upper limit.", "A path with a saddle 0.29 eV lower was passed over, for its poorer product or its other stages."]}}, "log10_rate_of_the_fastest_reaction_per_site_per_second": {"r²SCAN+rVV10": [-4.4, -2.1, -0.9], "rev-vdW-DF2": [-4.2, -2.1, -1.0], "optB88-vdW": [-8.2, -5.2, -2.9], "HSE06-D3(BJ)": [-4.1, -1.8, -0.6], "ωB97M-V": [-5.3, -2.5, -0.9], "spread": [4.1, 3.4, 2.3]}, "other_reactions": [{"equation": "Mo(C₆H₆)(C₆H₆·H)* + H₂ → Mo(C₆H₆·H)(H₂)* + C₆H₆, with further changes of bonds, with the co-reactant's H–H bond parted", "doubts": ["Some of these results are doubtful; see the notes after them."], "r²SCAN+rVV10": {"top_eV": 1.06, "reaction_energy_with_the_by_product_in_the_gas_eV": 1.17}, "notes_on_the_results": {"doubts": ["Its top is a constrained structure, and no saddle.", "Bonds other than its own changed too, and the energies include that."]}}, {"equation": "Mo(C₆H₆)(C₆H₆·H)* + H₂ → MoH(C₆H₆)* + C₆H₆·H₂", "doubts": ["Some of these results are doubtful; see the notes after them."], "r²SCAN+rVV10": {"top_eV": 0.84, "reaction_energy_with_the_by_product_in_the_gas_eV": 1.67}, "notes_on_the_results": {"doubts": ["One of its bonds parts where no saddle was located, so its saddle is that of another stage."]}}]}}, "comparison": {"about": "These are calculated steps on ideal slabs, and no forecast of whether or where a film grows, even where the methods agree. A rule that we built on such steps called 22 of 50 published cases of selective deposition rightly (44%), where always saying “no selectivity” gets 25. What follows comes from the same states as the rates above. The precursor's uptake is how often an empty site gains it for at least a second. Where the bound molecule stays that long, every collision is assumed to count, less any that a calculated saddle before that state turns back. Otherwise it's the collisions times the chance of its likeliest reaction that leaves its central atom there. It has a range where a product can fall back or carry that atom off, or where the whole molecule, if it ignored its neighbours, would fill most sites but leaves within a second, as the further step that uses that state up takes a second or no time. Where r²SCAN+rVV10 has a by-product leave within that second, its calculated exit is the further step, and gives no range.", "log10_of_the_precursor's_uptake_on_Co(0001)_over_that_on_SiO₂": {"r²SCAN+rVV10": ["4.4 to 7.3", "4.4 to 9.4", "4.4 to 10.7"], "rev-vdW-DF2": ["4.5 to 7.9", "4.5 to 9.8", "4.4 to 11.1"], "optB88-vdW": ["0.0 to 3.4", "0.5 to 6.2", "1.0 to 8.1"], "spread": [4.5, 4.0, 3.4]}, "at_250_C": "By r²SCAN+rVV10, on Co(0001) the precursor binds by 2.1 eV and stays, and is assumed to be taken up at every collision, which is an upper limit, as any barrier on its way in is left out. On Co(0001) its bound state already has a bond far longer than in the gas, and so is partly reacted. On SiO₂ the precursor is taken up by reacting (O–H* + Mo(C₆H₆)₂ → O–Mo(C₆H₆)(C₆H₆·H)*), at about 10^-5 s⁻¹, or at about 10^0 s⁻¹ if that product, which can fall back, is used up at once. On SiO₂ that reaction may have an easier way than the one that is given, so the rate may be too low. Its calculated uptake is at least tenfold faster on Co(0001) by r²SCAN+rVV10 and rev-vdW-DF2, but left undecided between the two by optB88-vdW."}}